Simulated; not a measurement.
{"formula": "CuSbSe2", "space_group": "Pnma", "property": "point defect", "of": {"defect": "Cu vacancy"}, "method": {"name": "HSE06 supercell at one k-point, with the atoms held where r²SCAN+rVV10 left them after a search in PBEsol, and corrected for its size", "program": "VASP 6.6.1, with our DFT code for the band gap and the permittivities, and pydefect 0.10.1 for the correction", "known_error": "This sort of defect wasn't checked systematically, but donors' levels deeper than 0.1 eV were 0.3 eV from measured ones on average, and anion vacancies' 0.5 eV."}, "notes": ["Charges from +1 to −1 were calculated, in a supercell of 64 atoms whose images lie 10.2 Å apart. There, at one mean-value k-point, away from Γ, VASP relaxed six defect structures with PBEsol, and then, with r²SCAN+rVV10, the best at each charge that the defect held. A relaxation stops, often at its first step in the second functional, once it is predicted to gain under 4 meV more in the first or 8 meV in the second, and that gain is counted. One that runs out of steps may have up to 50 meV left. The size correction (after Kumagai and Oba) uses a static permittivity of 16 to 55 by axis.", "A shallow level's depth isn't the hybrid's own, since the model takes its mass and permittivity from the study in r²SCAN.", "The remaining notes are on the crystal's structure and ground state.", "r²SCAN+rVV10 puts Cu's and Ag's filled d levels too high, so such a compound's gap is typically 0.6 to 1.1 eV too narrow, and can close."], "caution": "Some of these results are doubtful; see the notes after them.", "structure": {"cell": {"a": 6.347, "b": 3.969, "c": 14.923}, "sites": [["Cu", "4c", 0.2462, 0.25, 0.1716], ["Sb", "4c", 0.2749, 0.25, 0.9404], ["Se", "4c", 0.1213, 0.25, 0.3236], ["Se", "4c", 0.3756, 0.25, 0.5972]], "relaxed_in": "r²SCAN+rVV10", "starting_structure": "a calculated one from the Materials Project"}, "values": {"host_band_gap_eV": 1.21, "stable_charges": [0, -1], "transition_levels": [{"charges": "0/-1", "above_valence_band_eV": 0.02, "below_conduction_band_eV": 1.18, "kind": "shallow acceptor"}]}, "ground_state": {"method": "r²SCAN+rVV10", "program": "our DFT code", "energy_above_hull_meV_per_atom": 0, "magnetic_order": "none"}, "notes_on_the_results": {"notes": ["VASP then ran HSE06 on two of the defect's structures and on the perfect cell, with the atoms held. Those are the states that were stable in r²SCAN or might become so, and the hybrid hasn't tested any other charge. The valence-band top is the perfect cell's highest level, moved by r²SCAN's step from its k-point to the true top, and the gap of 1.2 eV is HSE06's by our DFT code. These values leave out spin–orbit coupling, which narrows the ground state's gap by 0.04 eV.", "As the Fermi level rises through the gap, the defect's charge goes from 0 to −1. (0/−1) is shallow: no deeper state of its hole was found, and a hydrogen-like model with a calculated band mass of 1.2 free-electron masses binds it by roughly 0.024 eV. No positive state was found to be stable in the gap.", "Counting from the valence-band top, the study from r²SCAN+rVV10's energies, in the same gap, has (0/−1) shallow, about 0.024 eV from the valence-band top by a hydrogen-like model.", "At a charge of −1, its 4 nearest Se (at first 2.40 Å away) move about 0.05 Å inwards.", "In HSE06 some of the charge is in a band at a charge of 0, so that state is left out.", "These further numbers aren't settled. A state at a charge of 0 isn't counted, since some of the charge is in a band. If it is counted, then by HSE06's own states, at 0 and −1, (0/−1) lies 0.02 eV above the valence-band top. The energy of so spread a hole depends on the cell. At its one k-point, the perfect crystal's highest filled level lies 0.10 eV below the valence-band top, and the hole gains up to 0.09 eV by exchange with itself."]}, "run_times": {"this_property": ["Our DFT code, r²SCAN single point, 2 runs (16 atoms): 11 s (24 k-points) and 31 s (112 k-points) on 4 vCPUs (AMD EPYC).", "Our DFT code, r²SCAN single point with band energies, 3 runs (16 atoms, 72 k-points): from 9 s (bands at 32 k-points) to 17 s (bands at 95 k-points) on 16 vCPUs (AMD EPYC), summing to 36 s.", "Our DFT code, r²SCAN single point with band energies, 2 runs (16 atoms): 22 s (72 k-points, bands at 6 k-points) and 24 s (64 k-points, bands at 4 k-points) on 4 vCPUs (AMD EPYC).", "Our DFT code, HSE06 single point with band energies (16 atoms, 64 k-points, bands at 3 k-points): 3.3 min on 32 vCPUs (AMD EPYC).", "Our DFT code, HSE06 single point (16 atoms, 64 k-points): 2.2 min on 32 vCPUs (AMD EPYC).", "Our DFT code, r²SCAN DFPT Γ-point phonons, permittivity and Born charges with their ground state (16 atoms, 72 k-points, 200-point k-mesh for the density and further k-points of its own for the field's response): 6.0 min on 16 vCPUs (AMD EPYC).", "pydefect, finite-size charge corrections, 6 runs: 3 s each on 4 vCPUs (AMD EPYC), summing to 18 s.", "Its runs, timed or not, include those on the perfect crystal, and the semilocal search for the defect's structures."]}}